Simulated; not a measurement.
{"title": "Co-reactant's ligand exchange, on hydroxylated α-Al₂O₃(0001), with 15.3 bridging OH per nm²: first SiH₂(NHtBu)₂ binds at O–H and loses NHtBu as tBuNH₂; and in this step H₂O replaces the grafted group's NHtBu with OH, releasing tBuNH₂", "sort": "co-reactant's ligand exchange", "process": "Steps of this sort occur in a co-reactant's half-cycle of atomic layer deposition. These molecules and this surface are one of many combinations that were calculated for comparison, and need not be a working process.", "equation": "O–SiH₂(NHtBu)* + H₂O → O–SiH₂(OH)* + tBuNH₂", "notation": "A star marks what is bound to the surface. The atoms before a grafted atom count the surface's hydrogens that its ligands have taken, and it may be bonded to more. NHtBu is tert-butylamido.", "surface": "hydroxylated α-Al₂O₃(0001), with 15.3 bridging OH per nm², carrying the product of O–H* + SiH₂(NHtBu)₂ → O–SiH₂(NHtBu)* + tBuNH₂. Its Si atom is bonded to one O of the face's own", "molecules": ["SiH₂(NHtBu)₂, bis(tert-butylamino)silane (BTBAS)", "H₂O, water", "tBuNH₂, tert-butylamine"], "series": [{"series": "on several surfaces: first SiH₂(NHtBu)₂ binds at X–H and loses NHtBu as tBuNH₂; and in this step H₂O replaces the grafted group's NHtBu with OH, releasing tBuNH₂", "what_changes": "the surface", "here": "hydroxylated α-Al₂O₃(0001), with 15.3 bridging OH per nm²"}, {"series": "on hydroxylated α-Al₂O₃(0001), with 15.3 bridging OH per nm²: first SiH₂L₂ binds at O–H and loses L as HL; and in this step H₂O replaces the grafted group's L with OH, releasing HL", "what_changes": "the ligand L", "here": "NHtBu"}], "method": {"slab": "The slab was cut from the bulk crystal, with 4 Al–O₃–Al layers, of which the lowest is held. Each outer Al was replaced by three H. Its back is bare and relaxed. The cell has r²SCAN+rVV10's own lattice constants. For this record DFT relaxed all but the 35 held atoms of the slab's 171 (Al₄₉SiC₄H₃₂NO₈₄), in a periodic cell of 12.58 by 12.58 Å at 120° (1.37 nm²) that is 25 Å high. Any DFT that went into making the slab beforehand, as for its lattice constants, was done in our DFT code, another plane-wave PAW code.", "dft": "Plane-wave PAW DFT in VASP 6.6.1, with a cutoff of 500 eV, the Γ point alone, Gaussian smearing of 0.01 eV and a dipole correction. Each gas is one molecule in a box, at the same cutoff. The PAW datasets are VASP's Al, C_GW_new, H_GW, N_GW_new, O_GW_new and Si, whose projectors are applied in real space on slabs. Structures were converged on r²SCAN+rVV10's own forces, to 0.03 eV/Å unless a doubt says otherwise, by our optimiser, in which a learned potential only chooses the next point. Each energy is then a single point from a fresh start, with its total moment held at a whole number. Where a closed shell on a slab had orbitals that polarise easily, or a narrow gap, a start with opposed moments was tried too, and a triplet if that won, if the gap was narrow or, in r²SCAN+rVV10, if one atom had filled and empty levels close together. A molecule with a small gap was tried at other total moments. Other methods began from r²SCAN+rVV10's moments, and on a slab kept an open shell's total. The lowest state is given, and that search can miss a lower one. The values in HSE06-D3(BJ), rev-vdW-DF2 and RPBE are such single points on r²SCAN+rVV10's structures, and not those methods' own minima or saddles. RPBE has no dispersion term, so can put a state that dispersion binds, as it does a large adsorbed molecule, far too high. Short launches in RPBE start each run, seed its spins, and print the charges of r²SCAN+rVV10's orbitals, which they then hold still. Their energies and forces, of which VASP can warn, aren't used.", "search": "Paths were searched with the potential PET-MAD (PET-MAD-S 1.6, learned from r²SCAN without spin), with D3(BJ) added. From 3 choices of reacting atoms it relaxed 252 poses with the bonds half made, tried to climb from 35 of them to saddles, and drove the bonds from 20 other starts, and found 44 paths, repeats included. The choices were of these sorts: at the grafted Si, with the molecule's hydrogen going straight to the NHtBu; at the grafted Si, with the molecule's proton passed on by an OH bonded to two Al. A second learned potential made 152 further searches for saddles and relaxed 200 poses of the adsorbed gas. 5 of the lowest paths were then tried in DFT. The record gives one that runs downhill from the gas if there is one, and otherwise the lowest, preferring those without side reactions. Each saddle has a negative curvature in DFT, and was followed down on both sides. A lower path, or another reaction altogether, may exist. Any barrier between the gas and the path's start wasn't searched for in DFT.", "zero_point_terms": "They are harmonic, from the vibrations of 10 atoms at and around the reacting bonds, with all the others held. Each is for r²SCAN+rVV10's own states, and needn't suit a method whose value is between others. None is given for a value whose free molecule isn't wholly among those atoms. DFT's are from central differences of 0.03 Å, which soften the turning of an X–H, so that a free H₂'s or HF's reads up to about 200i cm⁻¹. "}, "known_errors": ["This sort of step missed our check against measurements. Against 4 measured apparent activation energies, of silanes with silica's OH and of water with Al–CH₃, with zero-point terms added, r²SCAN+rVV10 was off by 0.27 eV on average (31% of their mean size), and too low in 2. On the same structures the error was 0.26 eV (30%) in HSE06-D3(BJ), 0.28 eV (33%) in rev-vdW-DF2, 0.48 eV (56%) in RPBE. Of 5 differences over 0.3 eV between those cases, r²SCAN+rVV10 had the right sign in 3, and was off by 0.45 eV (55%) on average. One reference was measured in supercritical CO₂, and one is our slope through two measured rates. No barrier of a metal precursor, or on a nitride, was checked. As a rough test of energies, one molecule's ligand exchanges in r²SCAN+rVV10 released this share of a whole cycle's measured heat, which includes the film's condensation: 72% for Al₂O₃. These checks, and any counts of repeated searches, are from calculations in our DFT code, another code. On our DFT code's structures for 81 cases, VASP's barriers and energies differed from that code's by a mean 0.016 eV in r²SCAN+rVV10 (1.4% of their mean size), by 0.009 eV or less in HSE06-D3(BJ) and RPBE (under 1%), and by 0.031 eV in rev-vdW-DF2 (3%). In the 38 quickest of 64 cases that were repeated whole, r²SCAN+rVV10's values differed by a median 0.013 eV (1%). But three of those searches ended with another path or site, and had values up to fourfold, or 1.5 eV, apart.", "In 97 random steps of this kind, searched with one potential, a second search with twice the tries found a path more than 0.1 eV lower, or one with no barrier, in 16, where barriers averaged 0.9 eV. Three slower ones hadn't ended, and neither search can find a mechanism that wasn't among its routes.", "In our DFT code, a finer k-mesh moved barriers and reaction energies by under 0.01 eV on average (under 1%), and by 0.17 eV at most.", "Energies are electronic ones, extrapolated to no smearing, with no zero-point, thermal or entropy terms and no spin–orbit coupling. They hold for this slab and coverage, and the slab's size wasn't varied for this case."], "reacting_bonds": {"site_and_mechanism": "at the grafted Si, with the molecule's hydrogen going straight to the NHtBu", "bonds_to_form": ["H173–N161", "Si154–O172"], "bonds_to_break": ["O172–H173"], "bonds_free_to_break_or_stay": ["Si154–N161"]}, "outcome": "Two saddles were found on the path.", "values": [{"quantity": "barrier", "definition": "The energy of saddle 1 less that of the adsorbed complex. It's the path's largest rise from a minimum to a later saddle. The path itself starts 0.07 eV above the latter, and no barrier between those two was calculated.", "eV": {"r²SCAN+rVV10": 1.01, "HSE06-D3(BJ)": 1.06, "rev-vdW-DF2": 0.96, "RPBE": 1.18}, "agreement": "The slab's 3 methods with dispersion span 0.10 eV, or 10% of r²SCAN+rVV10's value.", "zero_point_term_to_add_eV": {"r²SCAN+rVV10": 0.02}}, {"quantity": "saddle's energy from the gas", "definition": "The energy of saddle 1 less that of the reactants apart. It's negative where the saddle lies below the gas's level.", "eV": {"r²SCAN+rVV10": 0.35, "HSE06-D3(BJ)": 0.45, "rev-vdW-DF2": 0.34, "RPBE": 0.92}, "agreement": "The slab's 3 methods with dispersion agree on the sign, and span 0.11 eV, or 31% of r²SCAN+rVV10's value. RPBE, without dispersion, has the same sign as r²SCAN+rVV10.", "zero_point_term_to_add_eV": {"r²SCAN+rVV10": 0.1}}, {"quantity": "reverse barrier", "definition": "The energy of saddle 1 less that of intermediate 2. It's the largest such rise on the way back from the path's end. In RPBE, another of the path's saddles or minima gives a larger value, which is the one given.", "eV": {"r²SCAN+rVV10": 1.34, "HSE06-D3(BJ)": 1.34, "rev-vdW-DF2": 1.2, "RPBE": 1.46}, "agreement": "The slab's 3 methods with dispersion span 0.14 eV, or 10% of r²SCAN+rVV10's value.", "zero_point_term_to_add_eV": {"r²SCAN+rVV10": -0.05}}, {"quantity": "adsorption energy", "definition": "The energy of the adsorbed complex less that of the reactants apart. It's negative where the gas binds, before it reacts. Only places near the reacting sites were searched.", "eV": {"r²SCAN+rVV10": -0.66, "HSE06-D3(BJ)": -0.61, "rev-vdW-DF2": -0.61, "RPBE": -0.26}, "agreement": "The slab's 3 methods with dispersion agree on the sign, and span 0.05 eV, or 8% of r²SCAN+rVV10's value. RPBE, without dispersion, has the same sign as r²SCAN+rVV10.", "zero_point_term_to_add_eV": {"r²SCAN+rVV10": 0.09}}, {"quantity": "reaction energy", "definition": "The energy of the products apart less that of the reactants apart. It's negative where the step releases energy. The surface after was relaxed from this path's end, and may not be in its lowest form.", "eV": {"r²SCAN+rVV10": -0.29, "HSE06-D3(BJ)": -0.18, "rev-vdW-DF2": -0.22, "RPBE": -0.66}, "agreement": "The slab's 3 methods with dispersion agree on the sign, and span 0.11 eV, or 38% of r²SCAN+rVV10's value. RPBE, without dispersion, has the same sign as r²SCAN+rVV10."}, {"quantity": "reaction energy to the lowest product found", "definition": "The same equation's energy, to the lowest product of a separate search over sites and conformers, which a learned potential proposed and DFT relaxed. No path to that product was calculated. This case's series take this value. Its route or site, before it relaxed: at the grafted Si, with the molecule's proton passed on by an OH bonded to two Al. In it O121 is bonded to H173, Al107 and Al100; Si154 is bonded to H156, H155, O114 and O172; O172 is bonded to H174 and Si154; H173 is bonded to O121.", "eV": {"r²SCAN+rVV10": -0.43, "HSE06-D3(BJ)": -0.32, "rev-vdW-DF2": -0.38, "RPBE": -0.79}, "agreement": "The slab's 3 methods with dispersion agree on the sign, and span 0.11 eV, or 26% of r²SCAN+rVV10's value. RPBE, without dispersion, has the same sign as r²SCAN+rVV10."}, {"quantity": "reaction energy before anything leaves", "definition": "The energy of the path's end less that of the reactants apart.", "eV": {"r²SCAN+rVV10": -1.0, "HSE06-D3(BJ)": -0.89, "rev-vdW-DF2": -0.86, "RPBE": -0.54}, "agreement": "The slab's 3 methods with dispersion agree on the sign, and span 0.14 eV, or 14% of r²SCAN+rVV10's value. RPBE, without dispersion, has the same sign as r²SCAN+rVV10.", "zero_point_term_to_add_eV": {"r²SCAN+rVV10": 0.15}}, {"quantity": "desorption energy of what leaves", "definition": "The energy of the products apart less that of the path's end. It includes the surface's relaxation afterwards, and no barrier to it was searched for.", "eV": {"r²SCAN+rVV10": 0.7, "HSE06-D3(BJ)": 0.7, "rev-vdW-DF2": 0.64, "RPBE": -0.12}, "agreement": "The slab's 3 methods with dispersion agree on the sign, and span 0.06 eV, or 9% of r²SCAN+rVV10's value. RPBE, without dispersion, has the opposite sign to r²SCAN+rVV10."}], "rate_constants": {"about": "log₁₀ of rates in s⁻¹ over one saddle at one site, by harmonic transition-state theory. Each takes its method's energies, and r²SCAN+rVV10's quantum vibrations of the atoms that the zero-point terms cover, with those under 50 cm⁻¹ raised to that. The spread is that of the methods with dispersion. It isn't the whole error, since tunnelling, other paths, anharmonic motion and the other atoms' entropy are left out. None is given where a barrier is too low for the theory, or from a molecule that the method binds by under 3kT. They haven't been checked against measurements, and aren't rates of growth or etching.", "tables": [{"of": "From the gas over saddle 1. It's for a free site and an ideal gas at 1 Torr, and holds while adsorbed molecules mostly desorb again. None is given where they would mostly fill the site.", "rates": [{"celsius": 100, "log10_per_second": {"r²SCAN+rVV10": -4.0, "HSE06-D3(BJ)": -5.5, "rev-vdW-DF2": -4.0, "RPBE": -11.8}, "spread_in_decades": 1.5}, {"celsius": 200, "log10_per_second": {"r²SCAN+rVV10": -2.9, "HSE06-D3(BJ)": -4.0, "rev-vdW-DF2": -2.8, "RPBE": -9.0}, "spread_in_decades": 1.2}, {"celsius": 300, "log10_per_second": {"r²SCAN+rVV10": -2.1, "HSE06-D3(BJ)": -3.0, "rev-vdW-DF2": -2.1, "RPBE": -7.1}, "spread_in_decades": 0.9}, {"celsius": 400, "log10_per_second": {"r²SCAN+rVV10": -1.6, "HSE06-D3(BJ)": -2.3, "rev-vdW-DF2": -1.5, "RPBE": -5.8}, "spread_in_decades": 0.8}]}, {"of": "From the adsorbed complex over saddle 1. The molecule can desorb instead, so this doesn't rank gases by how readily they react.", "rates": [{"celsius": 100, "log10_per_second": {"r²SCAN+rVV10": -1.9, "HSE06-D3(BJ)": -2.6, "rev-vdW-DF2": -1.2, "RPBE": -4.3}, "spread_in_decades": 1.4}, {"celsius": 200, "log10_per_second": {"r²SCAN+rVV10": 0.9, "HSE06-D3(BJ)": 0.4, "rev-vdW-DF2": 1.5, "RPBE": -0.9}, "spread_in_decades": 1.1}, {"celsius": 300, "log10_per_second": {"r²SCAN+rVV10": 2.8, "HSE06-D3(BJ)": 2.3, "rev-vdW-DF2": 3.3, "RPBE": 1.3}, "spread_in_decades": 1.0}, {"celsius": 400, "log10_per_second": {"r²SCAN+rVV10": 4.1, "HSE06-D3(BJ)": 3.7, "rev-vdW-DF2": 4.5, "RPBE": 2.8}, "spread_in_decades": 0.8}]}, {"of": "Backwards from intermediate 2 over saddle 1. The molecule can desorb instead, so this doesn't rank gases by how readily they react.", "rates": [{"celsius": 100, "log10_per_second": {"r²SCAN+rVV10": -4.9, "HSE06-D3(BJ)": -4.8, "rev-vdW-DF2": -3.0, "RPBE": null}, "spread_in_decades": 1.9}, {"celsius": 200, "log10_per_second": {"r²SCAN+rVV10": -1.1, "HSE06-D3(BJ)": -1.1, "rev-vdW-DF2": 0.4, "RPBE": null}, "spread_in_decades": 1.5}, {"celsius": 300, "log10_per_second": {"r²SCAN+rVV10": 1.3, "HSE06-D3(BJ)": 1.4, "rev-vdW-DF2": 2.6, "RPBE": null}, "spread_in_decades": 1.3}, {"celsius": 400, "log10_per_second": {"r²SCAN+rVV10": 3.1, "HSE06-D3(BJ)": 3.1, "rev-vdW-DF2": 4.1, "RPBE": null}, "spread_in_decades": 1.0}]}]}, "notes": ["Where two minima follow each other on the path, the saddle between them wasn't located. They can differ in conformation or in bonding.", "HSE06-D3(BJ)'s exact exchange is on VASP's coarser grid (PRECFOCK = Fast). "], "states": {"about": "All of these are r²SCAN+rVV10's, unless a key names another method. An atom's number is its place in the cell, and a bonded neighbour is any atom within about 1.3 times the sum of the covalent radii, which at a saddle can be a mere contact. Energies count from the surface before the step, with any arriving gas far away. An imaginary wavenumber is from DFT's curvature along a direction that the optimiser's model gave, so its size is roughly a lower limit. Stiff vibrations are the harmonic ones above 1300 cm⁻¹, of the atoms around the reacting bonds alone. A slab's gap and edges are those of the whole thin slab at its k-points, surface states and underside included, so they aren't the material's own. Where a molecule has no bound empty level, its LUMO is a state of its box. The dipole is the whole cell's, and is positive where its positive end is on top. Bader's charges are from VASP's smooth valence density, in basins that critic2 found, and in tests lay up to 0.23 e from those of our DFT code (about 6% of Si's, and 10% of H's). ", "in_order": [{"state": "the surface before the step", "is": "a minimum", "lengths_Å": {"Si154–N161": 1.73}, "stiff_vibrations_per_cm": [1375, 2167, 2205, 3472], "bonded_neighbours_Å": {"Si154": "H156 1.48, H155 1.49, O114 1.63, N161 1.73", "N161": "H171 1.02, C158 1.48, Si154 1.73"}, "bader_charges_e": {"Si154": 2.92, "N161": -1.59}, "gap_eV": {"r²SCAN+rVV10": 4.91, "HSE06-D3(BJ)": 5.49}, "band_edges_from_the_vacuum_eV": {"r²SCAN+rVV10": {"highest_filled": -5.55, "lowest_empty": -0.64}, "HSE06-D3(BJ)": {"highest_filled": -6.22, "lowest_empty": -0.74}}, "dipole_e_Å": 0.82}, {"state": "the arriving gas", "is": "a molecule of H₂O", "lengths_Å": {"O172–H173": 0.96}, "stiff_vibrations_per_cm": [1629, 3778, 3882], "bonded_neighbours_Å": {"O172": "H173 0.96, H174 0.96", "H173": "O172 0.96"}, "bader_charges_e": {"O172": -1.25, "H173": 0.62}, "homo_lumo_gap_eV": {"r²SCAN+rVV10": 7.19, "HSE06-D3(BJ)": 7.95}}, {"state": "the adsorbed complex", "is": "a minimum off the path, the lowest that was found with the gas whole, which may lie at another site", "energy_eV": -0.66, "lengths_Å": {"O172–H173": 1.0, "H173–O132": 1.65, "O172–H144": 1.93}, "stiff_vibrations_per_cm": [1369, 1621, 2152, 2194, 3102, 3432, 3845], "bonded_neighbours_Å": {"O132": "H147 0.98, Al106 1.83, Al104 1.96", "H144": "O125 0.97", "O172": "H174 0.96, H173 1.00", "H173": "O172 1.00"}, "bader_charges_e": {"O132": -1.51, "H144": 0.67, "O172": -1.33, "H173": 0.67, "sum over the atoms from the gas": -0.03}, "gap_eV": {"r²SCAN+rVV10": 4.82, "HSE06-D3(BJ)": 5.4}, "dipole_e_Å": 0.83}, {"state": "the path's start", "is": "a minimum", "energy_eV": -0.59, "lengths_Å": {"H173–N161": 1.74, "Si154–O172": 3.69, "O172–H173": 1.01, "Si154–N161": 1.75}}, {"state": "saddle 1", "is": "a saddle", "energy_eV": 0.35, "lengths_Å": {"H173–N161": 1.04, "Si154–O172": 2.46, "O172–H173": 1.73, "Si154–N161": 1.85}, "angles_deg": {"O172–H173–N161": 129, "Si154–N161–H173": 99, "H173–O172–Si154": 62, "N161–Si154–O172": 70}, "imaginary_wavenumber_per_cm": 224, "stiff_vibrations_per_cm": [1433, 1605, 2120, 2197, 2848, 3069, 3801], "bonded_neighbours_Å": {"Si154": "H155 1.48, H156 1.50, O114 1.62, N161 1.85", "N161": "H173 1.04, H171 1.05, C158 1.50, Si154 1.85", "O172": "H174 0.96", "H173": "N161 1.04"}, "bader_charges_e": {"Si154": 2.89, "N161": -1.54, "O172": -1.32, "H173": 0.56}, "gap_eV": {"r²SCAN+rVV10": 4.73, "HSE06-D3(BJ)": 5.33}, "dipole_e_Å": 1.05}, {"state": "intermediate 1", "is": "a minimum", "energy_eV": -0.38, "lengths_Å": {"H173–N161": 1.02, "Si154–O172": 1.73, "O172–H173": 2.24, "Si154–N161": 2.03}}, {"state": "saddle 2", "is": "a saddle", "energy_eV": -0.21, "lengths_Å": {"H173–N161": 1.01, "Si154–O172": 1.69, "O172–H173": 2.49, "Si154–N161": 2.65}, "angles_deg": {"O172–H173–N161": 90, "Si154–N161–H173": 103, "H173–O172–Si154": 91, "N161–Si154–O172": 73}, "stiff_vibrations_per_cm": [1301, 1644, 2041, 2234, 3286, 3521, 3788], "bonded_neighbours_Å": {"Si154": "H156 1.47, H155 1.51, O114 1.63, O172 1.69", "N161": "H173 1.01, H171 1.02, C158 1.47", "O172": "H174 0.96, Si154 1.69", "H173": "N161 1.01"}, "bader_charges_e": {"Si154": 2.94, "N161": -1.27, "O172": -1.44, "H173": 0.43}, "gap_eV": {"r²SCAN+rVV10": 4.54, "HSE06-D3(BJ)": 5.1}, "dipole_e_Å": 0.73}, {"state": "intermediate 2", "is": "a minimum", "energy_eV": -1.0, "lengths_Å": {"H173–N161": 1.02, "Si154–O172": 1.64, "O172–H173": 3.08, "Si154–N161": 3.44}, "stiff_vibrations_per_cm": [1336, 1629, 2177, 2203, 2794, 3353, 3469], "bonded_neighbours_Å": {"Si154": "H155 1.48, H156 1.49, O114 1.63, O172 1.64", "N161": "H173 1.02, H171 1.02, C158 1.47", "O172": "H174 1.02, Si154 1.64", "H173": "N161 1.02"}, "bader_charges_e": {"Si154": 2.95, "N161": -1.23, "O172": -1.51, "H173": 0.45}, "gap_eV": {"r²SCAN+rVV10": 5.0, "HSE06-D3(BJ)": 5.68}, "dipole_e_Å": 0.73}, {"state": "the path's end", "is": "a minimum", "energy_eV": -1.0, "lengths_Å": {"H173–N161": 1.02, "Si154–O172": 1.64, "O172–H173": 3.04, "Si154–N161": 3.47}, "stiff_vibrations_per_cm": [1331, 1624, 2175, 2202, 2789, 3374, 3467], "bonded_neighbours_Å": {"Si154": "H155 1.48, H156 1.49, O114 1.63, O172 1.64", "N161": "H173 1.02, H171 1.02, C158 1.47", "O172": "H174 1.02, Si154 1.64", "H173": "N161 1.02"}, "bader_charges_e": {"Si154": 2.95, "N161": -1.22, "O172": -1.51, "H173": 0.45}, "gap_eV": {"r²SCAN+rVV10": 4.99, "HSE06-D3(BJ)": 5.69}, "dipole_e_Å": 0.74}, {"state": "the surface after the step", "is": "a minimum", "lengths_Å": {"Si154–O172": 1.63}, "stiff_vibrations_per_cm": [2151, 2189, 3426], "bonded_neighbours_Å": {"Si154": "H156 1.49, H155 1.49, O114 1.63, O172 1.63", "O172": "H174 0.98, Si154 1.63"}, "bader_charges_e": {"Si154": 2.96, "O172": -1.5}, "gap_eV": {"r²SCAN+rVV10": 5.23, "HSE06-D3(BJ)": 5.97}, "band_edges_from_the_vacuum_eV": {"r²SCAN+rVV10": {"highest_filled": -6.16, "lowest_empty": -0.93}, "HSE06-D3(BJ)": {"highest_filled": -6.92, "lowest_empty": -0.95}}, "dipole_e_Å": 0.4}, {"state": "the leaving gas", "is": "a molecule of C₄H₁₁N", "lengths_Å": {"H173–N161": 1.02}, "stiff_vibrations_per_cm": [1637, 3436, 3517], "bonded_neighbours_Å": {"N161": "H173 1.02, H171 1.02, C158 1.47", "H173": "N161 1.02"}, "bader_charges_e": {"N161": -1.18, "H173": 0.4}, "homo_lumo_gap_eV": {"r²SCAN+rVV10": 5.46, "HSE06-D3(BJ)": 5.93}}]}, "structures": {"about": "Positions in Å of the reacting groups and the atoms that hold them, with the vacuum along +z. The slab is periodic in its plane, so two bonded atoms may be printed a cell apart. The minima and saddles are r²SCAN+rVV10's.", "the path's start": "O114 1.61 6.70 12.71; Si154 1.68 6.63 14.33; H155 1.11 5.35 14.85; H156 3.06 6.70 14.88; C157 2.37 9.48 16.00; C158 1.08 8.68 16.22; C159 -0.06 9.65 16.53; C160 1.26 7.70 17.37; N161 0.71 7.92 15.00; H162 2.27 10.15 15.14; H163 2.61 10.08 16.89; H164 3.22 8.82 15.80; H165 -0.24 10.31 15.68; H166 -0.99 9.11 16.73; H167 0.18 10.27 17.40; H168 2.08 7.00 17.17; H169 0.35 7.12 17.53; H170 1.50 8.23 18.30; H171 0.47 8.57 14.24; O172 -1.91 7.07 15.09; H173 -0.94 7.36 15.15; H174 -2.16 6.81 15.98", "saddle 1": "O114 1.60 6.73 12.76; Si154 1.76 6.62 14.37; H155 1.26 5.41 15.05; H156 3.21 6.56 14.76; C157 3.54 9.20 15.94; C158 2.05 8.97 16.17; C159 1.36 10.32 16.37; C160 1.80 8.05 17.35; N161 1.44 8.35 14.95; H162 3.71 9.78 15.02; H163 3.96 9.76 16.78; H164 4.08 8.25 15.85; H165 1.57 10.99 15.53; H166 0.27 10.19 16.45; H167 1.72 10.80 17.28; H168 2.29 7.09 17.21; H169 0.73 7.89 17.49; H170 2.21 8.50 18.27; H171 1.69 8.92 14.10; O172 -0.64 6.94 14.80; H173 0.40 8.30 15.03; H174 -0.87 6.29 15.48", "saddle 2": "O114 1.59 6.74 12.80; Si154 1.57 6.45 14.41; H155 1.66 4.97 14.69; H156 2.77 6.92 15.12; C157 3.40 9.72 15.96; C158 1.88 9.69 16.18; C159 1.37 11.14 16.30; C160 1.54 8.92 17.45; N161 1.27 9.00 15.04; H162 3.64 10.23 15.03; H163 3.90 10.23 16.78; H164 3.79 8.70 15.90; H165 1.63 11.72 15.40; H166 0.28 11.15 16.40; H167 1.80 11.65 17.16; H168 1.92 7.90 17.39; H169 0.45 8.87 17.58; H170 1.97 9.40 18.34; H171 1.64 9.33 14.14; O172 0.00 6.63 15.02; H173 0.26 9.12 15.03; H174 -0.27 5.81 15.43", "the path's end": "O114 1.59 6.69 12.70; Si154 1.50 6.56 14.32; H155 1.68 5.16 14.78; H156 2.55 7.41 14.95; C157 1.44 10.01 17.23; C158 0.28 10.52 16.38; C159 0.53 11.97 15.95; C160 -1.03 10.42 17.14; N161 0.18 9.64 15.20; H162 2.38 10.05 16.66; H163 1.57 10.63 18.12; H164 1.27 8.98 17.53; H165 1.48 12.07 15.41; H166 -0.27 12.32 15.29; H167 0.58 12.64 16.82; H168 -1.22 9.39 17.44; H169 -1.87 10.76 16.51; H170 -1.01 11.05 18.03; H171 1.05 9.62 14.66; O172 0.02 6.99 14.89; H173 -0.54 9.95 14.55; H174 -0.03 7.98 15.12"}, "run_times": ["search for the lowest product with the learned potential PET-MAD and D3(BJ), 2 runs (174 to 187 atoms): 672 to 950 s each on 16 vCPUs (AMD EPYC, Intel Xeon).", "first guesses at the step's saddles with the learned potential PET-MAD and D3(BJ), 2 runs (174 to 187 atoms): 449 to 996 s each on 16 vCPUs (AMD EPYC, Intel Xeon).", "relaxations with a learned potential, and not DFT, 3 runs (158 to 174 atoms): 50 to 71 s each on one shared H100.", "checks of the proposed structures with the learned potential PET-MAD and D3(BJ), 3 runs (174 to 187 atoms): 77 to 294 s each on 8 vCPUs (AMD EPYC, Intel Xeon).", "r²SCAN+rVV10 relaxation in VASP, with the learned potential PET-MAD choosing the steps, 16 runs (154 to 174 atoms): 351 to 2,064 s each on 32 vCPUs (AMD EPYC, Intel Xeon).", "r²SCAN+rVV10 single point in VASP, after a rough start in RPBE, 22 runs (154 to 174 atoms): 250 to 951 s each on 32 vCPUs (AMD EPYC, Intel Xeon).", "r²SCAN+rVV10 relaxation of a molecule in VASP, with the learned potential PET-MAD choosing the steps, 5 runs (3 to 33 atoms): 92 to 2,503 s each on 8 vCPUs (AMD EPYC, Intel Xeon).", "r²SCAN+rVV10 single point of a molecule in VASP, after a rough start in RPBE, 4 runs (3 to 33 atoms): 86 to 385 s each on 8 vCPUs (AMD EPYC, Intel Xeon).", "relaxations with the learned potential PET-MAD and D3(BJ), 2 runs (158 to 171 atoms): 194 to 299 s each on 16 vCPUs (AMD EPYC, Intel Xeon).", "search for the step's paths with the learned potential PET-MAD and D3(BJ) (174 atoms): 11,567 s on 16 vCPUs (AMD EPYC).", "searches for saddles and their ends with a learned potential, and not DFT, 3 runs (174 atoms): 27 to 317 s each on one shared H100.", "turning groups about their bonds, with no energies: 3 s on 4 vCPUs (AMD EPYC).", "r²SCAN+rVV10 search for saddles and their ends in VASP, with the learned potential PET-MAD choosing the steps, 2 runs (174 atoms): 8,790 to 11,011 s each on 32 vCPUs (Intel Xeon).", "rev-vdW-DF2 single point in VASP, after a rough start in RPBE, 8 runs (158 to 174 atoms): 273 to 376 s each on 16 vCPUs (AMD EPYC, Intel Xeon).", "RPBE single point in VASP, after a rough start in RPBE, 8 runs (158 to 174 atoms): 212 to 351 s each on 16 vCPUs (AMD EPYC, Intel Xeon).", "HSE06-D3(BJ) single point in VASP, after a rough start in RPBE, 8 runs (158 to 174 atoms): 492 to 1,214 s each on 32 vCPUs (AMD EPYC, Intel Xeon).", "rev-vdW-DF2 single point of a molecule in VASP, after a rough start in RPBE, 2 runs (3 to 16 atoms): 31 to 56 s each on 8 vCPUs (AMD EPYC, Intel Xeon).", "RPBE single point of a molecule in VASP, after a rough start in RPBE, 2 runs (3 to 16 atoms): 17 to 26 s each on 8 vCPUs (AMD EPYC, Intel Xeon).", "HSE06-D3(BJ) single point of a molecule in VASP, after a rough start in RPBE, 2 runs (3 to 16 atoms): 25 to 42 s each on 8 vCPUs (AMD EPYC, Intel Xeon).", "r²SCAN+rVV10 force constants by finite differences in VASP, 7 runs (158 to 174 atoms): 3,557 to 7,167 s each on 32 vCPUs (AMD EPYC, Intel Xeon).", "r²SCAN+rVV10 force constants by finite differences in VASP, 2 runs (3 to 16 atoms): 363 to 1,014 s each on 8 vCPUs (AMD EPYC, Intel Xeon)."]}